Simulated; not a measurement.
{"formula": "V6W5Cr", "space_group": "Immm", "property": "electric field gradients and quadrupole couplings", "method": {"name": "r²SCAN", "program": "dft", "known_error": "In our tests on 74 crystals, none a known magnet or with a U, 83 quadrupole couplings lay typically 10% from the measured ones, but small ones can be far off, and in four salts with nearly degenerate d orbitals Fe's Mössbauer splittings were mostly 1.6 to 3 times too large."}, "notes": ["The gradients are for atoms at rest. Vzz is the tensor's principal value of largest size. A coupling is the size of eQVzz/h, for the isotope's tabulated quadrupole moment Q (Stone, IAEA, INDC(NDS)-0833, 2021). A site's number counts its element's sites in the structure's order.", "Spin–orbit coupling is left out, which can move the gradients at and beside W. In our tests it moved some heavy elements' by next to nothing, and Bi's in Bi₂Se₃ by over half.", "We haven't compared a gradient at W1 and W3 with measurement, so the known error doesn't cover it.", "The gradients are those of the magnetic state, whose order, uneven filling of the orbitals or slight distortion can give a site a gradient or an asymmetry that the structure's symmetry forbids. Where it makes a site's atoms differ, the largest is given. An NQR line leaves out the hyperfine field of that order, which would split it.", "The remaining notes are on the crystal's structure and ground state.", "r²SCAN puts the magnetic metals Cr, Fe and Co too low in energy beside many of their compounds, so one that has been made can seem unstable, most of all where that element is among its competing phases.", "r²SCAN can give a metal moments that are too large, or that the real one lacks, and can choose the wrong order."], "caution": "Some of these results are doubtful; see the notes after them.", "structure": {"cell": {"a": 4.309, "b": 6.098, "c": 12.953}, "sites": [["V", "4g", 0, 0.2523, 0], ["V", "8l", 0, 0.2494, 0.3342], ["W", "2b", 0, 0.5, 0.5], ["W", "4i", 0, 0, 0.1667], ["W", "4j", 0.5, 0, 0.3351], ["Cr", "2c", 0.5, 0.5, 0]], "relaxed_in": "r²SCAN", "starting_structure": "a calculated one from the Alexandria database"}, "values": {"sites": {"V1": {"Vzz_1e21_V_per_m2": -0.86, "asymmetry": 0.86, "Vzz_axis": "along c", "isotope": "51V", "quadrupole_coupling_size_MHz": 1.08, "highest_NQR_line_MHz": 0.213}, "V2": {"Vzz_1e21_V_per_m2": 0.86, "asymmetry": 0.03, "Vzz_axis": "along its bonds to Cr and W", "isotope": "51V", "quadrupole_coupling_size_MHz": 1.08, "highest_NQR_line_MHz": 0.232}, "W1": {"Vzz_1e21_V_per_m2": 4.14, "asymmetry": 0.25}, "W2": {"Vzz_1e21_V_per_m2": null}, "W3": {"Vzz_1e21_V_per_m2": -2.57, "asymmetry": 0.24}, "Cr": {"Vzz_1e21_V_per_m2": -0.15, "asymmetry": 0.44, "isotope": "53Cr", "quadrupole_coupling_size_MHz": 0.538, "highest_NQR_line_MHz": 0.277}}}, "ground_state": {"method": "r²SCAN", "program": "dft", "energy_above_hull_meV_per_atom": 28, "magnetic_order": "antiferromagnetic"}, "notes_on_the_results": {"notes": ["In 10²¹ V/m², Vzz comes out as +1.06 (asymmetry 0.56) at W2. That isn't given as a value, since it changes much with the k-points.", "At V2, a coarser mesh of k-points changes the gradient by 7%.", "By Löwdin's projections, V1's d orbitals hold 3.96 electrons, and dxy + dx²−y² − (dxz + dyz)/2 − dz² is −0.05, with z along the axis of Vzz; V2's d orbitals hold 3.97 electrons, and dxy + dx²−y² − (dxz + dyz)/2 − dz² is +0.05, with z along the axis of Vzz. These counts move charge from anions to cations, so they compare only between sites with like neighbours, and to about 0.03 electron. A positive imbalance makes Vzz more positive, but uneven p orbitals, which aren't counted, often outweigh it.", "At W1, W3 and Cr, a coarser mesh of k-points may change the gradient by up to a quarter, or by 0.04 × 10²¹ V/m² where it is small.", "Where the asymmetry is near 1, Vzz's sign and axis say little."]}, "run_times": {"this_property": ["r²SCAN single point with electric field gradients, 2 runs (24 atoms, spin-polarised): 2.1 min (270 k-points) and 3.9 min (576 k-points) on 16 vCPUs (AMD EPYC).", "r²SCAN single point (24 atoms, 270 k-points, spin-polarised): 3.0 min on 16 vCPUs (AMD EPYC).", "Together these used 2.4 vCPU-hours."]}}